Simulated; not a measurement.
{"formula": "RbTlPbO3", "space_group": "P2_1/m", "property": "refractive index and optical absorption", "method": {"name": "r²SCAN by independent particles, moved to HSE06's gap, without excitons, local fields, phonons or spin–orbit coupling", "program": "dft", "known_error": "In our tests on 54 crystals with direct gaps over 1.2 eV, it missed the refractive index measured below the gap by 3% on average, while Abbe numbers were about a quarter too high, and absorption near the edge was often only half the measured."}, "notes": ["If p, d or f levels of Tl and Pb form a band edge, spin–orbit coupling mixes them, which can brighten a weak or forbidden transition, though not one that parity forbids, and can shrink the spread between polarisations.", "The onsets share the error of HSE06's gap. In our tests on 150 semiconductors to which it gave 1 to 4 eV, HSE06 missed the measured gap by 0.3 eV on average, and was up to about 1 eV too narrow in ionic ones.", "Coordinates of k are in the reciprocal axes of the conventional cell.", "The remaining notes are on the crystal's structure and ground state.", "The gap in r²SCAN is typically 20 to 30% too narrow, by our tests."], "structure": {"cell": {"a": 7.394, "b": 3.408, "c": 10.07, "beta": 95.2}, "sites": [["Rb", "2e", 0.1391, 0.25, 0.1869], ["Tl", "2e", 0.633, 0.25, 0.1136], ["Pb", "2e", 0.1966, 0.25, 0.5655], ["O", "2e", 0.1792, 0.25, 0.8352], ["O", "2e", 0.5755, 0.25, 0.8887], ["O", "2e", 0.8952, 0.25, 0.5753]], "relaxed_in": "r²SCAN", "starting_structure": "a calculated one from the Alexandria database"}, "values": {"refractive_index_at_long_wavelengths": 2.1, "electronic_permittivity": 4.42, "refractive_index_at_589_nm": 2.25, "refractive_index_at_589_nm_by_polarisation": {"at 40° from a": 2.07, "at 45° from c": 2.3, "along b": 2.36}, "birefringence_at_long_wavelengths": 0.253, "birefringence_at_589_nm": 0.291, "abbe_number": null, "onset_of_direct_absorption_at_1_per_μm_eV": 2.58, "onset_above_band_gap_eV": 0.43, "onset_of_direct_absorption_at_10_per_μm_eV": 3.2, "direct_absorption_at_589_nm_per_μm": 0, "efficiency_of_an_ideal_solar_cell_0.5_μm_thick_by_direct_absorption_percent": 9.9}, "ground_state": {"method": "r²SCAN", "program": "dft", "energy_above_hull_meV_per_atom": 70, "magnetic_order": "none"}, "notes_on_the_results": {"notes": ["Every transition is moved up by 0.72 eV, which makes the least direct gap 2.30 eV, as in HSE06. The band gap in HSE06 is 2.15 eV, and without phonons nothing is absorbed between the two.", "The transition across r²SCAN's least direct gap, at the zone-boundary point k = (0, 0, 0.5), is forbidden or nearly so: its Kane energy 2|p|²/m is under 0.01 eV. The first transition at that point whose mean Kane energy is 1 eV or more lies 1.22 eV higher.", "Some polarisation reaches 1 per μm at 2.55 eV, and at 2.65 eV all of them do, a spread of 0.10 eV. The first polarisation lies at 32° from c and the last along b, 90° apart.", "Up to 9 eV, the mean ε₂, smoothed by 0.1 eV, has peaks of 4.2 at 3.9 eV, 3.9 at 5.9 eV and 5.2 at 7.0 eV.", "The mean index rises by 0.1781 from 656 to 486 nm, for an Abbe number of 7.0, which doesn't count, since the crystal absorbs at or near those wavelengths.", "Sunlight (AM1.5G) offers 11.5 mA/cm² above the band gap of 2.15 eV, of which a film 500 nm thick on a mirror, with no reflection at its front, absorbs 5.9 by direct transitions. With only the radiative loss of a perfect absorber with that gap, a film's efficiency would be 9.9%."]}, "run_times": {"this_property": ["HSE06 single point with band energies (12 atoms, 36 k-points, bands at 6 k-points): 19 s on 16 vCPUs (Intel Xeon).", "r²SCAN single point with independent-particle optics (12 atoms, 72 k-points, 103 bands, k·p interpolation between the k-points): 35 s on 4 vCPUs (Intel Xeon).", "r²SCAN single point with independent-particle optics (12 atoms, 72 k-points, 1 k-point for the optics, 20 empty bands): 16 s on 4 vCPUs (Intel Xeon).", "Together these used 8.5 vCPU-minutes."]}}